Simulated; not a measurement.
{"formula": "SrAl2S4", "space_group": "Fddd", "property": "surface energy and band edges", "of": {"face": "(0 0 1)", "terminations": ["half a plane of Sr, with S at 0.93 Å beneath it as cut", "half a plane of Sr, with S at 0.93 Å beneath it as cut"]}, "method": {"name": "r²SCAN on a slab, with HSE06 for the band edges that are marked so", "program": "dft", "known_error": "In our tests on ten faces, ionisation energies were on average 0.4 eV off in HSE06 and 0.8 in r²SCAN, and up to 1.1 and 1.7 too low (MgO), and seven faces' affinities 0.3 and 0.4 eV off on average, and up to 0.9 and 1.2; the surface energy is untested."}, "notes": ["The band edges are the crystal's own, and leave out the face's states in the gap, which either side may hold.", "The cut leaves half of one plane on each side, and a face that ends in a whole plane can have very different values.", "The cut breaks 12.8 Sr–S (3.11 to 3.15 Å) bonds per nm², for the two new faces together.", "The slab's two sides end in the same planes, but their atoms may lie differently, so its energy and stress are their means, and any pair of numbers has one for each.", "The slab is bare and stoichiometric. A learned potential (PET-OMat) chose its cut and starting positions, from which r²SCAN relaxed it, with its middle held. A reconstruction may have been missed.", "The remaining notes are on the crystal's structure and ground state.", "The gap in r²SCAN is typically 20 to 30% too narrow, by our tests."], "caution": "Some of these results are doubtful; see the notes after them.", "structure": {"origin_choice": 2, "cell": {"a": 12.174, "b": 20.55, "c": 21.04}, "sites": [["Sr", "8a", 0.125, 0.125, 0.125], ["Sr", "8b", 0.125, 0.125, 0.625], ["Sr", "16g", 0.125, 0.125, 0.3736], ["Al", "32h", 0.084, 0.303, 0.2499], ["Al", "32h", 0.1219, 0.2627, 0.7504], ["S", "32h", 0.0007, 0, 0.9189], ["S", "32h", 0.0009, 0.2503, 0.6693], ["S", "32h", 0.0097, 0.3459, 0.4992], ["S", "32h", 0.014, 0.0747, 0.7507]], "relaxed_in": "r²SCAN", "starting_structure": "a calculated one from the Materials Project", "slab": {"atoms": 112, "thickness_A": 21.0, "surface_cell": {"a": 11.94, "b": 11.94, "gamma": 118.7}}}, "values": {"mean_surface_energy_J_per_m2": 0.52, "ionisation_energy_eV": [4.75, 4.75], "electron_affinity_eV": [0.59, 0.59], "ionisation_energy_hse06_eV": [5.15, 5.16], "electron_affinity_hse06_eV": [0.34, 0.35], "empty_surface_states_below_conduction_bottom_eV": 0.57, "mean_tensile_surface_stress_averaged_over_directions_N_per_m": -0.4, "outer_atoms_move_out_from_slab_middle_A": [{"Sr": -0.57}, {"Sr": -0.57}]}, "ground_state": {"method": "r²SCAN", "program": "dft", "energy_above_hull_meV_per_atom": 0, "magnetic_order": "none"}, "notes_on_the_results": {"notes": ["The lowest of the face's empty states lies only 1.16 eV under the lower of the two vacuum levels. If it's on that side, it may reach well outside the face.", "Another cut of this face gives 0.56 J/m², as the mean of its two sides."]}, "run_times": {"this_property": ["The learned potential PET-OMat, first guess at the structure, which DFT may not use (56 atoms): 10 s on 4 vCPUs (AMD EPYC).", "The learned potential PET-OMat, screening and relaxations of candidate slabs, 4 runs: from 49 s (at most 128 atoms, 1 face) to 7.5 min (at most 200 atoms, 5 faces) on 16 vCPUs, summing to 17 min.", "r²SCAN single point, 21 runs: from 12 s (56 atoms, 12 k-points) to 2.2 min (168 atoms, 4 k-points, cell with vacuum) on 16 vCPUs (AMD EPYC), summing to 13 min.", "r²SCAN single point, 2 runs (56 atoms, 1 k-point, cell with vacuum): 26 s each on 4 vCPUs (AMD EPYC).", "r²SCAN relaxation in a fixed cell, 10 runs (4 k-points, cell with vacuum): from 30 s (56 atoms, 6 steps) to 2.9 min (168 atoms, 5 steps) on 16 vCPUs (AMD EPYC), summing to 12 min.", "r²SCAN single point with band energies, 6 runs: from 13 s (56 atoms, 9 k-points, bands at 1 k-point) to 6.4 min (168 atoms, 4 k-points, bands at 12 k-points, cell with vacuum) on 16 vCPUs (AMD EPYC), summing to 18 min.", "r²SCAN single point with band energies (56 atoms, 4 k-points, bands at 1 k-point): 22 s on 4 vCPUs (AMD EPYC).", "HSE06 single point with band energies (56 atoms, 4 k-points, bands at 1 k-point): 30 s on 32 vCPUs (AMD EPYC).", "HSE06 single point, 5 runs (cell with vacuum): from 37 s (56 atoms, 1 k-point) to 1.9 min (56 atoms, 4 k-points) on 16 vCPUs (AMD EPYC), summing to 6.3 min.", "Together these used 18 vCPU-hours.", "These runs were for 5 cuts of its faces together."]}}